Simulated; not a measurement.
{"step": "Ru(C6H6)(chd)* + O* → Ru(chd)* + cyclo[CH(O)CHCHCHCHCH]*", "covered_by": "O*, 12 in the cell, or 7.5 a nm²", "abbreviations": {"chd": "1,3-cyclohexadiene, C6H8", "C6H6": "benzene, C6H6"}, "face": "Ru(0001)", "about": "Part of a network of reactions for the thermal atomic layer deposition of Ru on itself. The slab was cut from the crystal at rev-vdW-DF2's lattice (a = 2.711, c = 4.276 Å), and is 6.4 Å thick, with its lowest 50% of atoms held. In rev-vdW-DF2's tests of this slab with Cl, CO and an adatom, a finer k-mesh than the energies' moved an energy of adsorption by up to 0.01 eV (0.5%), a wider cell (where the site was the same) by 0.01 eV (0.6%), and more held layers by 0.07 eV (3.3%), where the percentages are of those energies' mean size.", "method": "Plane-wave PAW DFT in our DFT code. rev-vdW-DF2 made the structures and vibrations, from starts that learned potentials proposed, and r²SCAN+rVV10, optB88-vdW and RPBE are single points on those structures. optB88-vdW is close kin to rev-vdW-DF2, so their agreement shows little. RPBE has no dispersion, so it binds large fragments too weakly, to the slab and to each other. A star marks what is adsorbed. Energies are electronic, with no zero-point energy unless they say so. PET-MAD ran with D3 dispersion. The slab is Ru100, with its lowest 50 atoms held, in a cell of 1.59 nm² by 27.5 Å, with a dipole correction. Its k-mesh is 2×2 shifted for structures and 3×3 shifted for energies, which are extrapolated from a Gaussian smearing of 0.2 eV. Each energy had a search for lower electronic states. rev-vdW-DF2's also tested for a magnet, and the other methods have spin only where it found one. In a bond or a structure the slab's atoms are marked (s) and the layer's (l), and z is from the slab's highest atom under the layer alone. Atoms count as bonded within 1.22 times the sum of their covalent radii plus 0.1 Å, and hollows of different stacking aren't told apart. Wavenumbers are with the slab held still, so by the reduced mass the stretch of a bond to one of its atoms is too low, by up to about half where that atom is much the lighter. The layer is held still too, so the stretch of a heavy atom's bond to one of its light atoms can be several times too low. The layer's copies are spectators, and whatever the equation names is added to them. Every structure has that same count, which stay whole on the slab but are arranged anew, and its energy is taken against the layer alone, as its own search arranged it, which needn't be the lowest way. What is added can squeeze the spectators into the rest of a small cell, which can cost more than on a wide face at this coverage. Only a metal atom that is added, bare or in a complex, may bond to spectators, and not if one of its ligands is their like. Any other bond to one counts as another species, and so as another step. Whether such a layer would form, or last at a process's temperature, isn't tested here. Each reactant and product is at its lowest found, in a cell of its own with the whole layer. But Ru(C6H6)(chd)* was sought by landing the free molecule, so a lower form may lie behind a barrier. A path may pass through such a form, and the values still count from the given one.", "the_layer_alone_in_rev-vdW-DF2": {"copies_by_their_bonds": {"O to 3 Ru": 12}}, "search": "The learned potential PET-MAD began 64 scans, and refined the lowest. DFT tried 2 of its lowest paths, and a lower one may exist. Moves between sites, of the spectators too, are taken to be faster than the step.", "known_errors": ["Against 15 barriers of small molecules on Ru, Rh, Ir and NiAl, derived from measurements (three are those of functionals that match molecular beams, one of them RPBE), the mean absolute error was 0.41 eV (46% of the mean size) in rev-vdW-DF2, 0.50 (55%) in r²SCAN+rVV10, 0.35 (39%) in optB88-vdW and 0.16 (18%) in RPBE. On average rev-vdW-DF2 put the 7 from the gas 0.56 eV (77%) too low, the 5 splittings on the surface 0.29 eV (31%) too low and the 3 recombinations 0.28 eV (22%) too high. In rev-vdW-DF2, 29 differences between them of over 0.2 eV (0.87 on average) were 58% off, and 86% had the right sign. So rev-vdW-DF2 missed our pass mark (0.2 eV and 25%, with differences under 50% off and 85% right in sign). RPBE met it. Trends between faces are barely tested. No measured case had a halogen, a precursor or a large ligand, or was on Mo or a silicide.", "In all 26 whole reactions that were checked against tabulated enthalpies (of metal halides, carbonyls and RuO₄), all four methods put the way from the gaseous precursor to the film too far uphill, by a mean 1.6 to 1.9 eV a molecule (47% to 57% of the mean size). Their spread doesn't show this error, and how it's shared among the steps is unknown.", "That check is of clean faces. Among spectators only two values were checked, water's binding among O on Ru and CO's barrier to burning among O on Rh (with 0.44 of a layer, against the measured 0.5), and the mean absolute error was 0.18 eV (20% of the mean size) in rev-vdW-DF2, 0.33 (37%) in r²SCAN+rVV10, 0.18 (21%) in optB88-vdW and 0.27 (30%) in RPBE. These are too few for a pass.", "A lower arrangement may exist. A fragment that is no step's reactant has seldom had such a start.", "Of 161 random states and tops on covered faces, a search twice as long from another seed found one lower by over 0.1 eV for 29 (18%), by 1.12 eV at most, and only a higher one for 25. It found one for 1 of the 2 that had none.", "In 14 random cases with no spin in the narrower cells, VASP's r²SCAN+rVV10 gave the saddles' heights over their two ends within 0.008 eV of this program's on average (1.0% of their mean size), and 0.04 eV at worst."], "outcome": "On the lowest proposed path DFT couldn't converge this step's saddle, so the barrier is only an estimate, which may be too high or too low. The top is no stationary point: DFT relaxed it with its reacting coordinates held where PET-MAD's path was highest, and with springs on any other bond within the adsorbate that was about to part. ", "in_rev-vdW-DF2": {"apart": {"Ru(C6H6)(chd)*": "C to 1 Ru (×3)", "O*": "O to 3 Ru"}, "at_the_top": {"bonds_to_the_slab_Å": {"C16–Ru(s)": [2.37], "C18–Ru(s)": [2.21], "C20–Ru(s)": [2.41], "C22–Ru(s)": [2.23], "C26–Ru(s)": [2.3], "O28–Ru(s)": [1.98, 1.99, 2.08]}, "own_bonds_Å": {"Ru1–C2": 2.09, "Ru1–C4": 2.11, "C2–C4": 1.43, "Ru1–C6": 2.11, "C4–C6": 1.44, "C6–C8": 1.52, "C8–C11": 1.54, "Ru1–C14": 2.11, "C2–C14": 1.45, "C11–C14": 1.51, "C16–C18": 1.43, "C18–C20": 1.46, "C20–C22": 1.43, "Ru1–C24": 2.29, "C22–C24": 1.46, "Ru1–C26": 2.2, "C16–C26": 1.47, "C24–C26": 1.46}, "bader_charge_e": -0.64, "bader_charges_e": {"Ru1": 0.53, "C2": -0.11, "C4": -0.11, "C6": -0.07, "C8": 0.05, "C11": 0.04, "C14": -0.07, "C16": -0.11, "C18": -0.1, "C20": -0.11, "C22": -0.1, "C24": -0.14, "C26": -0.27, "O28": -0.8}, "work_function_eV": {"the_layer_alone": 6.06, "with_it": 4.62}, "wavenumbers_cm-1": "31 42 52 76 81 93 95 129 154 183 237 274 303 317 330 411 417 432 449 456 466 508 534 543 549 564 585 603 724 774 797 802 811 816 823 835 848 860 876 878 883 917 928 930 978 986 994 996 1048 1060 1086 1105 1115 1123 1153 1214 1236 1268 1293 1310 1317 1346 1368 1374 1393 1397 1405 1424 1435 1448 2893 2914 2924 2956 2975 3016 3023 3023 3062 3063 3067 3072 3080 3082", "to_the_nearest_spectators_Å": ["H13–O(l) 2.43", "H21–O(l) 2.58", "H27–O(l) 2.59"]}}, "notes": ["Some of the clean face's values are from a cell of another width.", "The clean face's top is no saddle."], "run_times": ["a search for a fragment's layers with the learned potential PET-MAD (137 atoms): 3,325 s on 16 vCPUs (AMD EPYC).", "anneals by molecular dynamics, and relaxations with a learned potential, and not DFT (112 atoms): 113 s on one shared H100.", "relaxations with a learned potential, and not DFT (112 atoms): 1 s on one shared H100.", "rev-vdW-DF2 relaxation of a slab in our DFT code, 4 runs (112 atoms): 83 to 99 s each on 16 vCPUs (AMD EPYC).", "rev-vdW-DF2 single point on a slab in our DFT code, with a search for lower electronic states, 3 runs (112 atoms): 66 to 700 s each on 16 vCPUs (AMD EPYC).", "a search for a fragment's poses with the learned potential PET-MAD (127 atoms): 364 s on 16 vCPUs (AMD EPYC).", "a search for a step's saddles with the learned potential PET-MAD, 2 runs (128 to 140 atoms): 7,018 to 7,049 s each on 16 vCPUs (AMD EPYC).", "a search for a fragment's poses among spectators with the learned potential PET-MAD (139 atoms): 336 s on 16 vCPUs (AMD EPYC).", "rev-vdW-DF2 search for a saddle and its ends in our DFT code, with the learned potential PET-MAD choosing the steps (140 atoms): 37,809 s on 16 vCPUs (Intel Xeon).", "r²SCAN+rVV10 single point on a slab in our DFT code, with a search for lower electronic states, 2 runs (112 to 140 atoms): 411 to 1,038 s each on 16 vCPUs (AMD EPYC, Intel Xeon).", "optB88-vdW single point on a slab in our DFT code, with a search for lower electronic states, 2 runs (112 to 140 atoms): 93 to 170 s each on 16 vCPUs (AMD EPYC).", "RPBE single point on a slab in our DFT code, with a search for lower electronic states, 2 runs (112 to 140 atoms): 111 to 151 s each on 16 vCPUs (AMD EPYC).", "rev-vdW-DF2 single point on a slab in our DFT code, with a search for lower electronic states (140 atoms): 522 s on 32 vCPUs (AMD EPYC).", "a run of our DFT code that needed more memory, 5 runs (140 atoms): 459 to 2,693 s each on 16 vCPUs (AMD EPYC, Intel Xeon).", "rev-vdW-DF2 force constants of an adsorbate by finite differences in our DFT code, 5 runs (140 atoms): 1,328 to 5,684 s each on 32 vCPUs (AMD EPYC, Intel Xeon)."]}